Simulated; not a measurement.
{"formula": "Ba5IrAg2", "space_group": "C2/c", "property": "relaxed structure and formation energy", "method": {"name": "r²SCAN", "program": "our DFT code", "known_error": "On alloys and other crystals with few anions or none in our tests, it missed measured formation enthalpies by 0.05 eV per atom and volumes by 1.5% on average. Its competing phases and elements may have used any of our builds. Put on one zero, their energies agreed within 0.13 meV per atom in nine of ten, but about one magnetic run in fifty ended in another state."}, "notes": ["A learned potential took the relaxation's first steps, and DFT finished it. No distortion of lower symmetry was looked for, except any that an order of spins or orbitals brings, so the crystal may be unstable against one.", "The values with spin–orbit coupling rest on a further run, with no atom moved. All the others leave it out. In our tests on six compounds, our DFT code and VASP differed by 0.01 eV per atom on average in the coupling's effect on the formation energy.", "The hull is built from a list of measured and predicted phases of these elements, in the same method. Most of those were relaxed by a learned potential and then loosely by DFT, which in a few left the potential's cell as it was.", "In our tests the cohesive energies of 22 transition metals missed by 0.4 eV per atom on average, and a compound carries its elements' errors in proportion.", "The states at the Fermi level are averaged over about 0.1 eV.", "A label such as Ba1 counts that element's sites, in the structure's order.", "The formation energy is relative to bcc Ba, fcc Ir and fcc Ag.", "Our list of phases has no other structure of this formula, so none was compared."], "values": {"formation_energy_eV_per_atom": -0.202, "energy_above_hull_meV_per_atom": 47, "cohesive_energy_eV_per_atom": 3.08, "band_gap_eV": 0.0, "states_at_fermi_level_per_eV_per_atom": 0.56, "unenhanced_sommerfeld_coefficient_mJ_per_K2_per_mol_of_atoms": 1.32, "density_g_per_cm3": 5.49, "volume_Å3_per_atom": 41.38, "magnetic_order": "none", "formation_energy_with_spin_orbit_eV_per_atom": -0.184, "band_gap_with_spin_orbit_eV": 0.0, "states_at_fermi_level_with_spin_orbit_per_eV_per_atom": 0.57, "dimensions_of_bonding": 3, "is_polar": false, "nearest_neighbours_Å": {"Ba–Ir": 3.01, "Ba–Ag": 3.33}, "neighbours": {"Ba1": "4 Ag (2 at 3.33 and 2 at 3.47 Å) and 6 Ba (2 at 4.21, 2 at 4.29 and 2 at 4.37 Å)", "Ba2": "1 Ir at 3.01 Å, 3 Ag (1 at 3.40, 1 at 3.51 and 1 at 4.24 Å) and 6 Ba at 4.25 to 4.41 Å", "Ba3": "2 Ir at 3.06 and 3.13 Å (142° apart), 3 Ag (1 at 3.56, 1 at 3.62 and 1 at 4.02 Å) and 7 Ba at 4.21 to 4.41 Å", "Ir": "6 Ba (2 at 3.01, 2 at 3.06 and 2 at 3.13 Å) [octahedron, angles 87 to 93°]", "Ag": "8 Ba at 3.33 to 4.24 Å"}, "lowest_mixture_of_other_formulas": [{"formula": "BaAg", "space_group": "Pnma", "share_of_atoms": 0.5, "formation_energy_eV_per_atom": -0.267, "structure_is_from": "the Materials Project"}, {"formula": "Ba4Ir", "space_group": "Cmmm", "share_of_atoms": 0.406, "formation_energy_eV_per_atom": -0.211, "structure_is_from": "OQMD"}, {"formula": "Ba8Ir7", "space_group": "P-6m2", "share_of_atoms": 0.094, "formation_energy_eV_per_atom": -0.312, "structure_is_from": "our own calculations"}], "energy_above_that_mixture_meV_per_atom": 47}, "structure": {"cell": {"a": 19.59, "b": 7.795, "c": 8.746, "beta": 97.56}, "sites": [["Ba", "4e", 0, 0.0797, 0.25], ["Ba", "8f", 0.1043, 0.3774, 0.9261], ["Ba", "8f", 0.2168, 0.0705, 0.3018], ["Ir", "4c", 0.25, 0.25, 0], ["Ag", "8f", 0.1004, 0.2027, 0.5685]], "relaxed_in": "r²SCAN", "before_relaxation": {"source": "a calculated one from the Alexandria database", "space_group": "C2/c", "cell": {"a": 19.688, "b": 7.842, "c": 8.85, "beta": 97.3}, "sites": [["Ba", "4e", 0, 0.0805, 0.25], ["Ba", "8f", 0.1029, 0.3807, 0.926], ["Ba", "8f", 0.2164, 0.075, 0.3037], ["Ir", "4c", 0.25, 0.25, 0], ["Ag", "8f", 0.1005, 0.2019, 0.5711]]}}, "notes_on_the_results": {"notes": ["No lower state came from starting with parallel spins."]}, "run_times": {"relaxation_and_ground_state": ["The learned potential PET-MAD, first guess at the structure, which DFT may not use (16 atoms): 8 s on 4 vCPUs (Intel Xeon).", "Our DFT code, r²SCAN single point, 2 runs (16 atoms): 51 s (50 k-points, light settings) and 2.8 min (15 k-points, spin-polarised) on 4 vCPUs (Intel Xeon).", "Our DFT code, r²SCAN single point, 2 runs (16 atoms, 50 k-points, spin-polarised, light settings): 14 to 19 s each on 16 vCPUs (AMD EPYC).", "Our DFT code, r²SCAN relaxation, 2 runs (16 atoms): 27 s (75 k-points, 6 steps) and 42 s (162 k-points, 2 steps) on 16 vCPUs.", "Our DFT code, r²SCAN single point with band energies (16 atoms, 72 k-points, bands at 130 k-points): 63 s on 16 vCPUs (Intel Xeon).", "Our DFT code, r²SCAN single point with density of states (16 atoms, 36 k-points, 288-point k-mesh for the density of states): 22 s on 16 vCPUs (AMD EPYC).", "Our DFT code, r²SCAN+SOC single point with density of states (16 atoms, 36 k-points, 288-point k-mesh for the density of states): 77 s on 16 vCPUs (Intel Xeon).", "Together these used 85 vCPU-minutes."]}}